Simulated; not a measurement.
{"step": "MoO2(acac)2* + H* → MoO2(acac)* + Hacac*", "abbreviations": {"Hacac": "acetylacetone (enol), C5H8O2", "acac": "acetylacetonate, C5H7O2"}, "face": "Mo(111)", "about": "Part of a network of reactions for the thermal atomic layer deposition of Mo on itself. The slab was cut from the crystal at rev-vdW-DF2's lattice (a = 3.149 Å), and is 9.7 Å thick, with its lowest 50% of atoms held. In rev-vdW-DF2 its surface energy is 8% above that of the lowest face that was tried, (110). In rev-vdW-DF2's tests of this slab with Cl, CO and an adatom, a finer k-mesh than the energies' moved an energy of adsorption by up to 0.03 eV (1.5%), a wider cell (where the site was the same) by 0.010 eV (0.6%), and more held layers by 0.06 eV (3.7%), where the percentages are of those energies' mean size.", "method": "Plane-wave PAW DFT in our DFT code. rev-vdW-DF2 made the structures and vibrations, from starts that learned potentials proposed, and r²SCAN+rVV10, optB88-vdW and RPBE are single points on those structures. optB88-vdW is close kin to rev-vdW-DF2, so their agreement shows little, and RPBE has no dispersion, so it binds large fragments too weakly. A star marks what is adsorbed. Each fragment is alone in its cell on a clean face, where a film that grows is crowded and rough. Energies are electronic, with no zero-point energy unless they say so. The slab is Mo108, with its lowest 54 atoms held, in a cell of 1.55 nm² by 30 Å, with a dipole correction. Its k-mesh is 2×2 shifted for structures and 2×2 shifted for energies, which are extrapolated from a Gaussian smearing of 0.2 eV. Each energy had a search for lower electronic states. rev-vdW-DF2's also tested for a magnet, and the other methods have spin only where it found one. Wavenumbers are with the slab held still, so by the reduced mass the stretch of a bond to one of its atoms is too low, by up to about half where that atom is much the lighter. Reactants and products are each at their lowest found, and apart, from runs that aren't among those timed here. For a metal complex that any cycle doses, a whole silane, H2, O2, O3 and N2O, that is only among the forms in which it lands from the gas. Atoms count as bonded within 1.22 times the sum of their covalent radii plus 0.1 Å, and hollows of different stacking aren't told apart.", "search": "The learned potential PET-MAD began 64 scans, and refined the lowest. Another learned potential climbed from 32 copies of the lowest tops. DFT tried 1 of the lowest paths, and a lower one may exist. Moves between sites and conformers are taken to be faster than the step. One calculator jumped between all these structures, which is the likely cause of any warning on its trajectory's energy.", "known_errors": ["Against 15 barriers of small molecules on Ru, Rh, Ir and NiAl, derived from measurements (three are those of functionals that match molecular beams, one of them RPBE), the mean absolute error was 0.41 eV (46% of the mean size) in rev-vdW-DF2, 0.50 (55%) in r²SCAN+rVV10, 0.35 (39%) in optB88-vdW and 0.16 (18%) in RPBE. On average rev-vdW-DF2 put the 7 from the gas 0.56 eV (77%) too low, the 5 splittings on the surface 0.29 eV (31%) too low and the 3 recombinations 0.28 eV (22%) too high. In rev-vdW-DF2, 29 differences between them of over 0.2 eV (0.87 on average) were 58% off, and 86% had the right sign. So rev-vdW-DF2 missed our pass mark (0.2 eV and 25%, with differences under 50% off and 85% right in sign). RPBE met it. Trends between faces are barely tested. No measured case had a halogen, a precursor or a large ligand, or was on Mo or a silicide.", "In all 26 whole reactions that were checked against tabulated enthalpies (of metal halides, carbonyls and RuO₄), all four methods put the way from the gaseous precursor to the film too far uphill, by a mean 1.6 to 1.9 eV a molecule (47% to 57% of the mean size). Their spread doesn't show this error, and how it's shared among the steps is unknown.", "A random 162 steps were searched again on PET-MAD alone, about three times as hard and from another seed. In rev-vdW-DF2 its top was over 0.1 eV lower (about 14% of a typical barrier) in 24, and that much higher in 11. Only 10 of the lower ones were converged saddles that lead to the products, and those were at most 0.5 eV lower.", "As a test of the program alone, VASP made r²SCAN+rVV10 single points on the same structures for 1099 steps of smaller fragments without spin. Its barriers differed from our DFT code's by a mean 0.004 eV (0.6% of their mean size), and by at most 0.03."], "outcome": "On the lowest proposed path DFT couldn't converge this step's saddle, so the barrier is only an estimate, which may be too high or too low. The top is no stationary point: DFT relaxed it with its reacting coordinates held where PET-MAD's path was highest, and with springs on any other bond within the adsorbate that was about to part. ", "reaction_energy_eV": {"rev-vdW-DF2": -0.19, "r²SCAN+rVV10": -0.18, "optB88-vdW": -0.06, "RPBE": 0.09, "range": "0.28 eV, 215% of their mean size (0.13 eV without RPBE)", "signs": "differ, but only by RPBE's"}, "in_rev-vdW-DF2": {"apart": {"MoO2(acac)2*": "Mo to 6 Mo; C to 1 Mo (×5); H to 1 Mo (×3); O to 2 Mo (×3); O to 1 Mo (×2)", "H*": "H to 2 Mo", "MoO2(acac)*": "Mo to 7 Mo; C to 2 Mo; O to 1 Mo (×2); C to 1 Mo; O to 2 Mo (×2)", "Hacac*": "C to 2 Mo (×2); O to 1 Mo (×2); C to 1 Mo"}, "at_the_top": {"bonds_to_the_slab_Å": {"Mo1–Mo(s)": [2.59, 2.79, 2.82, 2.86, 3.04, 3.08, 3.2], "C6–Mo(s)": [2.29], "O7–Mo(s)": [2.15], "C10–Mo(s)": [2.38, 2.61], "O15–Mo(s)": [2.21], "O21–Mo(s)": [2.15, 2.19], "O29–Mo(s)": [2.2], "O30–Mo(s)": [2.08, 2.08], "O31–Mo(s)": [2.01, 2.11], "H32–Mo(s)": [2.06]}, "own_bonds_Å": {"C2–C6": 1.5, "Mo1–O7": 2.09, "C6–O7": 1.38, "C6–C8": 1.39, "C8–C10": 1.46, "C10–C11": 1.53, "Mo1–O15": 2.12, "C10–O15": 1.42, "C16–C20": 1.49, "C20–O21": 1.32, "C20–C22": 1.41, "C22–C24": 1.41, "C24–C25": 1.5, "C24–O29": 1.3, "Mo1–O30": 2.04, "Mo1–O31": 2.02}, "bader_charge_e": -3.4, "bader_charges_e": {"Mo1": 1.23, "C2": 0.04, "C6": 0.39, "O7": -1.08, "C8": -0.1, "C10": 0.21, "C11": -0.01, "O15": -1.07, "C16": 0.0, "C20": 0.64, "O21": -1.19, "C22": -0.09, "C24": 0.66, "C25": 0.02, "O29": -1.16, "O30": -1.07, "O31": -1.06}, "work_function_eV": {"clean": 4.27, "with_it": 3.52}, "d_band_centre_of_the_bonded_atoms_when_clean_eV": -0.16, "largest_move_of_a_slab_atom_Å": 0.29, "wavenumbers_cm-1": "1135i 341i 40i 63 76 78 106 109 123 129 134 152 154 163 169 183 186 197 200 217 220 235 253 256 259 288 306 323 346 367 393 401 416 431 439 440 444 482 503 525 528 538 561 625 655 801 810 819 856 895 916 938 954 981 986 993 1001 1003 1008 1016 1041 1167 1168 1192 1245 1298 1327 1338 1339 1340 1354 1377 1390 1402 1405 1405 1418 1421 1427 1438 1497 1507 2849 2859 2868 2907 2913 2928 2951 2982 2985 3012 3019 3030 3036 3082", "structure_Å": "Mo1 0.00 0.00 1.09; C2 3.52 1.71 3.20; H3 3.32 2.74 2.87; H4 4.60 1.52 3.10; H5 3.24 1.62 4.26; C6 2.73 0.73 2.38; O7 1.43 1.10 2.14; C8 3.21 -0.54 2.07; H9 4.28 -0.67 2.23; C10 2.52 -1.77 1.69; C11 2.95 -2.99 2.50; H12 2.46 -3.90 2.11; H13 2.66 -2.85 3.56; H14 4.05 -3.16 2.49; O15 1.10 -1.70 1.70; C16 -5.82 4.32 3.11; H17 -6.45 4.94 2.44; H18 -4.96 4.96 3.40; H19 -6.38 4.06 4.02; C20 -5.30 3.13 2.38; O21 -4.55 3.41 1.33; C22 -5.54 1.82 2.82; H23 -6.24 1.73 3.65; C24 -4.79 0.65 2.55; C25 -4.99 -0.61 3.33; H26 -4.06 -0.83 3.88; H27 -5.17 -1.46 2.65; H28 -5.82 -0.54 4.04; O29 -3.79 0.62 1.71; O30 -1.39 -1.48 1.26; O31 -0.84 1.83 1.26; H32 -3.93 -0.06 0.60; Mo(s) -0.08 -0.03 -1.50; Mo(s) -2.36 -1.37 -0.58; Mo(s) 2.19 -1.34 -0.63; Mo(s) -0.11 2.53 -0.59; Mo(s) -0.11 -2.64 0.11; Mo(s) -2.40 1.25 0.13; Mo(s) 2.32 1.26 0.19; Mo(s) 4.33 -2.65 0.02; Mo(s) -4.62 2.52 -0.67; Mo(s) -4.52 5.12 0.03"}}, "notes": ["Whatever has over nine atoms other than H is in a wider cell than the rest. Each energy is taken against its own cell's clean slab."], "run_times": ["a search for a fragment's poses with the learned potential PET-MAD (139 atoms): 2,664 s on 16 vCPUs (Intel Xeon).", "a search for a step's saddles with the learned potential PET-MAD (140 atoms): 6,519 s on 16 vCPUs (AMD EPYC).", "rev-vdW-DF2 search for a saddle and its ends in our DFT code, with the learned potential PET-MAD choosing the steps (140 atoms): 24,580 s on 16 vCPUs (Intel Xeon).", "rev-vdW-DF2 relaxation of a slab in our DFT code (108 atoms): 110 s on 16 vCPUs (AMD EPYC).", "rev-vdW-DF2 single point on a slab in our DFT code, with a search for lower electronic states, 3 runs (108 to 140 atoms): 114 to 1,091 s each on 16 vCPUs (AMD EPYC, Intel Xeon).", "r²SCAN+rVV10 single point on a slab in our DFT code, with a search for lower electronic states, 2 runs (108 to 140 atoms): 337 to 470 s each on 16 vCPUs (AMD EPYC, Intel Xeon).", "optB88-vdW single point on a slab in our DFT code, with a search for lower electronic states, 2 runs (108 to 140 atoms): 101 to 138 s each on 16 vCPUs (AMD EPYC).", "RPBE single point on a slab in our DFT code, with a search for lower electronic states, 2 runs (108 to 140 atoms): 66 to 93 s each on 16 vCPUs (AMD EPYC).", "searches for saddles and their ends with a learned potential, and not DFT (140 atoms): 67 s on one shared H100.", "rev-vdW-DF2 force constants of an adsorbate by finite differences in our DFT code, 6 runs (140 atoms): 1,637 to 5,686 s each on 16 vCPUs (AMD EPYC, Intel Xeon)."]}